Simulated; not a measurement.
{"formula": "Ba2Rh3PdBi4", "space_group": "P-4m2", "property": "electric field gradients and quadrupole couplings", "method": {"name": "r²SCAN+rVV10", "program": "our DFT code", "known_error": "In our tests on 74 crystals, 83 quadrupole couplings of various elements lay typically 10% from the measured ones, and within 25% four times in five, though small ones can be far off."}, "notes": ["The gradients are for atoms at rest. Vzz is the tensor's principal value of largest size. A coupling is the size of eQVzz/h, for the isotope's tabulated quadrupole moment Q (Stone, IAEA, INDC(NDS)-0833, 2021, and for Bi arXiv:2503.19488). A site's number counts its element's sites in the structure's order. The gradients are calculated with harder PAW data than usual, which can change the gradients at elements other than Bi by about a tenth.", "Spin–orbit coupling is left out, which can move the gradients at and beside Bi. In our tests it moved some heavy elements' by next to nothing, and Bi's in Bi₂Se₃ by over half.", "The gradient at Pd is what is left of large parts that cancel. In our repeats of gradients over 0.3 × 10²¹ V/m² that passed our other checks, our DFT code's and VASP's sizes differed by over a quarter at 3 of 36 sites of Pd and 12 of 55 of Pt."], "caution": "Some of these results are doubtful; see the notes after them.", "values": {"sites": {"Ba": {"Vzz_1e21_V_per_m2": -0.81, "asymmetry": 0.94, "isotope": "137Ba", "quadrupole_coupling_size_MHz": 4.63, "highest_NQR_line_MHz": 2.63}, "Rh1": {"Vzz_1e21_V_per_m2": 2.66, "asymmetry": 0.0}, "Rh2": {"Vzz_1e21_V_per_m2": -1.46, "asymmetry": 0.33}, "Pd": {"Vzz_1e21_V_per_m2": 4.15, "asymmetry": 0.0, "isotope": "105Pd", "quadrupole_coupling_size_MHz": 66.2, "highest_NQR_line_MHz": 19.9}, "Bi1": {"Vzz_1e21_V_per_m2": -36.1, "asymmetry": 0.0, "Vzz_axis": "along c", "isotope": "209Bi", "quadrupole_coupling_size_MHz": 369, "highest_NQR_line_MHz": 61.4}, "Bi2": {"Vzz_1e21_V_per_m2": -37.7, "asymmetry": 0.0, "Vzz_axis": "along c", "isotope": "209Bi", "quadrupole_coupling_size_MHz": 385, "highest_NQR_line_MHz": 64.2}, "Bi3": {"Vzz_1e21_V_per_m2": 5.34, "asymmetry": 0.07, "Vzz_axis": "at right angles to c", "isotope": "209Bi", "quadrupole_coupling_size_MHz": 54.5, "highest_NQR_line_MHz": 9.08}}}, "structure": {"cell": {"a": 4.859, "c": 10.585}, "sites": [["Ba", "2g", 0, 0.5, 0.246], ["Rh", "1a", 0, 0, 0], ["Rh", "2g", 0, 0.5, 0.6213], ["Pd", "1b", 0.5, 0.5, 0], ["Bi", "1c", 0.5, 0.5, 0.5], ["Bi", "1d", 0, 0, 0.5], ["Bi", "2g", 0, 0.5, 0.8768]], "relaxed_in": "r²SCAN+rVV10", "starting_structure": "a calculated one from the Alexandria database"}, "ground_state": {"method": "r²SCAN+rVV10", "program": "our DFT code", "energy_above_hull_meV_per_atom": 21, "magnetic_order": "none"}, "notes_on_the_results": {"notes": ["By Löwdin's projections, Bi1's p orbital along the axis of Vzz holds 1.20 electrons, and the two across it 1.01 each on average; Bi2's p orbital along the axis of Vzz holds 1.20 electrons, and the two across it 1.01 each on average; Bi3's p orbital along the axis of Vzz holds 1.13 electrons, and the two across it 1.10 each on average. These counts move charge from anions to cations, so they compare only between sites with like neighbours, and to about 0.03 electron. In our tests an imbalance of under 0.2 electron followed the gradient poorly.", "At Ba, Rh1, Rh2 and Pd, a coarser mesh of k-points may change the gradient by up to a quarter, or by 0.04 × 10²¹ V/m² where it is small.", "Where the asymmetry is near 1, Vzz's sign and axis say little."]}, "run_times": {"this_property": ["Our DFT code, r²SCAN+rVV10 single point with electric field gradients, 2 runs (10 atoms, 800 eV cutoff): 59 s (726 k-points) and 1.8 min (1,568 k-points) on 16 vCPUs (AMD EPYC).", "Our DFT code, r²SCAN+rVV10 single point (10 atoms, 384 k-points): 65 s on 4 vCPUs (AMD EPYC).", "Together these used 49 vCPU-minutes."]}}